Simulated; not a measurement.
{"formula": "PdInBi3", "space_group": "C2/m", "property": "optical response and colour of a metal", "method": {"name": "r²SCAN+rVV10", "program": "dft", "known_error": "In our tests on 21 metals, its reflectance near 633 nm missed the measured one by 4 percentage points in the median, but by 19 to 28 in copper, TiN and AuAl₂, and in an earlier test by 38 in VN."}, "notes": ["The spectrum is that of independent particles, without local fields or spin–orbit coupling. The free electrons' damping isn't calculated, but taken as 0.1 eV. The transitions between bands are smeared by 0.1 eV, and their lifetimes, which would smooth peaks and dips, are left out.", "A reflectance is a flat surface's at normal incidence, and the colour is that of its mirror reflection in daylight. They and ε are means over polarisations. The film is free-standing and has that mean ε, and the sunlight is AM1.5G. The sphere is far smaller than the wavelength, and a value for a range is a mean over photon energy.", "The lowest plasmon is taken as the first energy at which ε₁ rises through zero with an ε₂ under 2, or under 5 if that zero is sharp. The strongest peak of energy loss can lie far higher. Over 8 eV ε₁ often grazes zero, so the plasmon can be many eV wide, and another zero could have counted. Its energy hasn't been tested against measurement."], "structure": {"cell": {"a": 11.083, "b": 9.072, "c": 6.99, "beta": 129.01}, "sites": [["Pd", "4i", 0.2502, 0, 0.1261], ["In", "4i", 0.0569, 0, 0.258], ["Bi", "4i", 0.4332, 0, 0.677], ["Bi", "8j", 0.2017, 0.1982, 0.7319]], "relaxed_in": "r²SCAN+rVV10", "starting_structure": "a calculated one from the Alexandria database"}, "values": {"unscreened_plasma_energy_of_free_electrons_eV": 4.29, "least_unscreened_plasma_energy_over_polarisations_eV": 3.56, "polarisation_of_plasmon_and_onset": "in the direction in which the crystal conducts best", "lowest_plasmon_eV": 11.53, "interband_onset_eV": null, "reflectance_percent": {"450 nm": 67, "550 nm": 69, "633 nm": 69, "650 nm": 69}, "permittivity_at_633_nm": {"ε1": -13, "ε2": 33}, "interband_ε2": {"0.5 eV": 105, "0.75 eV": 76, "1 eV": 55, "1.25 eV": 47, "1.5 eV": 42, "2 eV": 32, "3 eV": 15, "5 eV": 5.3}, "plasmonic_quality_−ε1/ε2_at_633_nm": 0.4, "colour_CIELAB": {"L*": 86, "a*": 0, "b*": 1, "C*": 1}, "sunlight_absorbed_by_an_opaque_piece_percent": 30, "daylight_through_a_10_nm_film_percent": 14, "width_of_hyperbolic_range_eV": 0.0, "absorption_of_a_small_sphere_in_water_um2_per_um3": {"400 to 700 nm": 11, "700 to 1350 nm": 3.0}, "mean_interband_ε2_from_800_to_2500_nm": 61}, "ground_state": {"method": "r²SCAN+rVV10", "program": "dft", "energy_above_hull_meV_per_atom": 156, "magnetic_order": "none"}, "notes_on_the_results": {"notes": ["The free electrons' plasma energy is 4.29 eV (5.3 at 5° from a, 3.8 along b and 3.6 nearly perpendicular to the ab plane). The plasmon is given for light polarised in the direction in which the crystal conducts best. With the transitions between bands, the lowest plasmon lies at 11.53 eV, where that polarisation's ε₁ rises through zero and ε₂, with the free electrons' part, is 1.1.", "For light polarised in the direction in which the crystal conducts best, the ε₂ of the transitions between bands is already over 1 at 0.3 eV, the lowest energy that is looked at, so no onset is given. A clear window, in which it stays under 1 just above the plasmon, is looked for only where the plasmon lies under 5 eV.", "At 633 nm, depending on the polarisation, the reflectance runs from 65 to 73%, a contrast of 8 points.", "The absorption of a small sphere of it in water has no strong, clear peak between 0.5 and 5 eV, but rises to 86 μm² per μm³ by 5 eV. The sphere's plasmon needs ε₁ near −3.5 and a small ε₂.", "From 0.86 eV to 1.64 eV, ε₁ is negative for one polarisation and positive for another. But to count as hyperbolic it has to be larger in size than ε₂ in both, and no such range is 0.05 eV wide. Within that stretch it comes nearest at 1.04 eV, where ε is −28 + 57i at 3° from a and 12 + 51i nearly perpendicular to the ab plane."]}, "run_times": {"this_property": ["r²SCAN+rVV10 single point with independent-particle optics (10 atoms, 245 k-points, 163 bands, k·p interpolation between the k-points): 1.8 min on 16 vCPUs (Intel Xeon)."]}}